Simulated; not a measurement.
{"formula": "Bi2TeS2", "space_group": "R3m", "property": "point defect", "of": {"defect": "interstitial H"}, "method": {"name": "r²SCAN+rVV10 supercell at one k-point, searched from several starting structures in PBEsol, corrected for its size, and set against HSE06's band edges", "program": "VASP 6.6.1, with our DFT code for the band edges and the permittivity, and pydefect 0.10.1 for the correction", "known_error": "Hydrogen's levels were 0.07 eV from measured ones on average in eight semiconductors; formation energies were 0.5 eV off for Schottky and Frenkel pairs, nearly all in halides, and a like calculation of neutral oxygen vacancies was 0.8 eV off."}, "notes": ["Charges from +1 to −1 were calculated, in a supercell of 50 atoms whose images lie 10.9 Å apart. There, at one mean-value k-point, away from Γ, VASP relaxed 14 defect structures with PBEsol, and then, with r²SCAN+rVV10, the best at each charge that the defect held. A relaxation stops, often at its first step in the second functional, once it is predicted to gain under 4 meV more in the first or 8 meV in the second, and that gain is counted. One that runs out of steps may have up to 50 meV left. The size correction (after Kumagai and Oba) uses a static permittivity of 14 to 89 by axis.", "H₂ is taken as no richer than at 1000 K and 1 bar, and all else is at 0 K. Steam and hydrogen's other gaseous compounds are counted only as solids at 0 K, so in a crystal that hydrogen reduces easily the true formation energy is higher.", "Only its likeliest places were calculated, so a lower one may have been missed. Only the nearest neighbours are listed, so longer bonds may be left out.", "The remaining notes are on the crystal's structure and ground state.", "The ground state's two gaps alone don't show whether spin–orbit coupling has inverted the bands.", "Without spin–orbit coupling, the gap in r²SCAN+rVV10 of a compound of Pb, Bi or Po can be far wider than the real one, as it is in PbTe and Bi₂Te₃.", "With spin–orbit coupling a gap in r²SCAN+rVV10 is usually too narrow, unless the bands are inverted, so it needn't be nearer the real one than the gap without."], "structure": {"cell": {"a": 4.135, "c": 29.173}, "sites": [["Bi", "3a", 0, 0, 0], ["Bi", "3a", 0, 0, 0.2097], ["Te", "3a", 0, 0, 0.3957], ["S", "3a", 0, 0, 0.6035], ["S", "3a", 0, 0, 0.829]], "relaxed_in": "r²SCAN+rVV10", "starting_structure": "a calculated one, made by putting other elements into a structure from the Materials Project or the Crystallography Open Database and relaxing it with the learned potential PET-OMat"}, "values": {"host_band_gap_eV": 1.16, "stable_charges": [1, 0], "transition_levels": [{"charges": "+1/0", "above_valence_band_eV": 1.15, "below_conduction_band_eV": 0.0, "kind": "shallow donor"}], "formation_energy_with_fermi_level_at_valence_band_top_eV": {"+1": 0.15, "0": 1.31, "-1": 2.55}, "formation_energy_with_fermi_level_in_mid_gap_eV": 0.73, "growth_for_these_energies": {"favours_the_defect": "most", "chemical_potentials_from_elements_at_0_K_eV": {"H": -0.71}, "in_equilibrium_with": ["H₂ gas at 1000 K and 1 bar"]}}, "ground_state": {"method": "r²SCAN+rVV10", "program": "our DFT code", "energy_above_hull_meV_per_atom": 21, "magnetic_order": "none"}, "notes_on_the_results": {"notes": ["Aligned by the mean electrostatic potential, HSE06's valence-band top lies 0.18 eV below r²SCAN+rVV10's, and its conduction-band bottom 0.06 eV above r²SCAN+rVV10's, whose gap is 0.92 eV with the supercell's settings. These values leave out spin–orbit coupling, which narrows the ground state's gap by 0.73 eV. Unless it is said below, a deep level stays put while those edges move, so its depth changes by that edge's shift.", "The level (+1/0) is shallow: no deeper state of its electron was found by a search that began in PBEsol, and a hydrogen-like model with a calculated band mass of 0.28 free-electron masses binds it by under 0.01 eV. No negative state was found to be stable in the gap (though the crossing (+1/−1) lies only 0.05 eV inside the conduction band).", "At a charge of +1, it has 1 S at 1.36 Å.", "At a charge of −1 it or the atoms near it can rearrange, but the best such structure that was found misses being stable by 0.09 eV where it comes nearest: it has 1 Bi at 1.84 Å, and one Bi atom has moved 0.8 Å towards it."]}, "run_times": {"this_property": ["Our DFT code, r²SCAN single point, 2 runs (5 atoms): 4 s (100 k-points) and 9 s (338 k-points) on 4 vCPUs.", "Our DFT code, r²SCAN single point with band energies, 3 runs (5 atoms): from 5 s (200 k-points, bands at 7 k-points) to 20 s (200 k-points, bands at 104 k-points) on 4 vCPUs (Intel Xeon), summing to 31 s.", "Our DFT code, HSE06 single point with band energies (5 atoms, 121 k-points, bands at 4 k-points): 70 s on 16 vCPUs (Intel Xeon).", "Our DFT code, r²SCAN DFPT Γ-point phonons, permittivity and Born charges with their ground state (5 atoms, 200 k-points, 675-point k-mesh for the density and further k-points of its own for the field's response): 1.7 min on 4 vCPUs (AMD EPYC).", "pydefect, finite-size charge corrections, 14 runs: 2 to 3 s each on 4 vCPUs (AMD EPYC), summing to 30 s.", "Its runs, timed or not, include those on the perfect crystal, and any on an element, but not those behind its hull of competing phases."]}}